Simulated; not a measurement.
{"property": "binding of a point defect to a dislocation", "host": "Si", "host_structure": "diamond-cubic", "dislocation": "Frank partial of vacancy type", "burgers_vector": "1/3⟨111⟩, 3.14 Å long", "line": "⟨110⟩", "fault_plane": "{111}", "form": "5/7 ring, with every atom fourfold (rings as seen along the line), which in r²SCAN lies 0.07 eV/Å above the lowest form found", "defect": "B in place of Si", "series": ["Substitutes for Si, and its vacancy, at the Frank partial of vacancy type in Si, by defect", "B in place of Si at the dislocations of Si, by dislocation", "Substitutional B at the Frank partial of vacancy type in diamond-cubic elements, by host"], "definition": "The defect's energy in the perfect crystal less that at its best place found at the core, each over the same cell without it, so that a positive value means attraction. The defect is defined by the atoms added and removed, and may take any shape. The main value has the Fermi level at the middle of each method's own gap, and on each side the charge that HSE06 makes stable there, among those found. The cores' own bands keep their filling.", "cell": "A periodic cell of 616 atoms, 15.4 Å long along the line, has two straight dislocations of opposite sign, joined by a ribbon of intrinsic stacking fault. Each lies 16 Å from the nearest other, and the cell was strained to cancel its mean stress, except along the line. One dislocation takes the defect.", "method": "Plane-wave PAW DFT in our DFT code, at 0 K, with no vibrations or spin–orbit coupling. Every run has a cutoff of 330 eV (the middle of its fade, and below the program's default for many elements) and Gaussian smearing of 0.01 eV. r²SCAN relaxed the structures, at its own lattice. The values in HSE06 and a dielectric-dependent r²SCAN hybrid (8.5% exact exchange, which is 1/ε∞ in r²SCAN) are single points on those. Each supercell's energy follows our DFT code's search for lower electronic states, magnetic ones included. The reference is a perfect supercell of 576 atoms with the same length along the line. Forces are under 0.02 eV/Å, at the k-point (¼, ¼, ¼). Charged cells have Kumagai and Oba's correction, with r²SCAN's static permittivity (a mean of 11.7), and the two cells are aligned by the potential at the atoms farthest from the cores. A charge counts only where our own test finds its carriers bound to the defect, and not spread through the cell or along a core. A carrier that only a hybrid's own relaxation would trap is missed.", "search": "At the core the learned potential PET-MAD made 65 relaxations, from unlike sites and from random leaps. At each charge of the main search another learned potential relaxed 45 starts. DFT relaxed 10 structures: the lowest of those and some sites picked for their strain or bonding, and at other charges its own lowest and some with a bond opened. The perfect crystal was searched likewise, with 3 in DFT.", "known_errors": "This kind of calculation missed its small check against measurements. In Si, r²SCAN binds neutral O 44% and neutral B 90% more strongly than measured, and neutral Au 53% more weakly, though measurements average over sites. A weaker check of sites, mostly against images of nitride alloys, passed with 9 of 10: in eight cases in GaN, AlN and diamond (four from one experiment) r²SCAN puts the solute on the observed side of the core, as its size alone would, and in GaN it picks the dislocation that gathers more Al, but not the one that gathers more Mg. Binding energies in other hosts, and the charge levels, are unchecked. In 15 repeats, a cell with 1.8 times the atoms changed r²SCAN's binding by 0.025 eV (3%) on average, and by up to 0.08 eV (20%) for a charged dopant in GaAs. In 5, a longer line changed it by 0.016 eV (1%) on average. In 29 random cases, two searches from different seeds, one twice as wide and neither with exchanges of atoms, gave main values within 0.05 eV in 25. For a vacancy and an interstitial in SiC they differed by 0.6 and 0.7 eV (19 and 66%). In 6 cases the energy at some charge differed by over 0.1 eV, so the other charges and the levels are less sure. On 67 bindings in 14 semiconductors, r²SCAN in VASP differed by 0.024 eV (2%) on average, and at most by 0.18 eV (43%), for Cu in InP. That leaves out five in which VASP ended in another spin state, and those in which it gave no value. In 58 tests of r²SCAN, PBEsol and RPBE on small cells, these settings gave forces within 0.5% of those at 600 eV with the default cores.", "charge": {"at_the_core": -1, "in_the_perfect_crystal": -1}, "binding_energy_eV": {"r²SCAN": 0.74, "HSE06": 0.74, "dielectric-dependent r²SCAN hybrid": 0.75}, "agreement": "All find attraction. They span 0.01 eV, or 1% of their mean size.", "by_charge": {"+1": {"r²SCAN at the core": "leaves holes in a band", "r²SCAN in the perfect crystal": "leaves holes in a band"}, "0": {"r²SCAN at the core": "leaves holes in a band", "r²SCAN in the perfect crystal": "leaves holes in a band"}, "−1": {"r²SCAN at the core": "4 Si at 1.99–2.04 Å, 0.0 μB", "r²SCAN in the perfect crystal": "4 Si at 2.08 Å, 0.0 μB", "binding_eV": {"r²SCAN": 0.74, "HSE06": 0.74}}}, "charge_levels": {"about": "Transitions between the charges that count, in eV above the perfect crystal's valence edge, so with no shallow, hydrogen-like ones. HSE06 has only the charges that r²SCAN makes stable in or near its gap, at the core or in the crystal. The core's are given only within the window in which the clean core stays neutral, as judged by the clean array's bands and by opening a bond to trap two carriers.", "r²SCAN": {"crystal's_gap": 0.77, "in_the_perfect_crystal": "none found", "window": [0.15, 0.54], "at_the_core": "none found", "binding_eV_with_the_Fermi_level_at_the_window's_ends": [0.74, 0.74]}, "HSE06": {"crystal's_gap": 1.15, "in_the_perfect_crystal": "none found", "window": [0.17, 0.92], "at_the_core": "none found", "binding_eV_with_the_Fermi_level_at_the_window's_ends": [0.74, 0.74]}}, "by_place": {"about": "r²SCAN's binding at each unlike place that it relaxed, with the charge −1 there and in the perfect crystal.", "columns": ["x from the core's middle (Å)", "y", "the clean site's volume (% over the crystal's)", "nearest atoms", "binding (eV)"], "rows": [[-4.1, 1.6, -9.1, "4 Si at 1.99–2.04 Å", 0.74], [-3.1, 0.8, -10.0, "4 Si at 1.99–2.03 Å", 0.73], [-3.1, -1.4, -9.9, "4 Si at 1.98–2.03 Å", 0.67], [-7.3, 10.8, 0.2, "4 Si at 2.06–2.11 Å", -0.05, "between the dislocations"], [-0.3, -0.2, -3.4, "4 Si at 2.04–2.14 Å", -0.09], [2.7, 2.7, 9.8, "4 Si at 2.10–2.34 Å", -0.67]]}, "structures_in_r²SCAN": {"about": "Of the main states. Atoms are given in Å from the guest, with z along the line, and at the core y normal to {111}. The crystal's nearest neighbours are 2.36 Å apart. A Löwdin charge depends on its basis, and suits only a comparison of the two places.", "clean_core": {"period_ang": 3.85, "in_7.70_ang_of_line": {"rings_of_3_4_5_or_7_atoms": {"5": 4, "7": 6}, "atoms_without_their_four_usual_neighbours": {}}, "shortest_and_longest_bonds_ang": {"Si–Si": [2.26, 2.56]}, "least_and_greatest_bond_angle_deg": [85, 134]}, "at_the_core": {"ang_from_the_core's_middle": 4.5, "side": "the extra half-plane's (compressed)", "clean_site's_Voronoi_volume_percent_over_the_crystal's": -9.1, "clean_site's_neighbours": {"Si": 4}, "electron's_potential_energy_at_the_clean_site_over_the_far_atoms'_eV": 0.51, "nearest_atoms": "4 Si at 1.99–2.04 Å", "ang_off_its_site": 0.02, "host_atoms_that_moved_over_0.3_bonds": 0, "Lowdin_charge_e": -0.85, "moment_added_to_the_cell_muB": 0.0, "charge_correction_eV": 0.06, "atoms": ["B 0.00 0.00 0.00", "Si 0.10 1.99 -0.10", "Si -1.88 -0.67 -0.08", "Si 0.88 -0.68 -1.66", "Si 0.86 -0.68 1.71", "Si 2.36 2.62 -0.13", "Si -3.09 0.01 1.78", "Si -0.94 2.99 1.77", "Si 1.00 -2.96 1.84", "Si -2.06 -2.98 -0.14", "Si 3.19 -0.52 -1.70", "Si -3.09 0.01 -1.97", "Si 1.00 -2.95 -1.96", "Si -0.94 2.98 -1.98", "Si 0.03 -0.02 -3.75", "Si 0.03 -0.02 3.77", "Si 3.16 -0.52 2.08", "Si 2.22 -3.48 -0.06", "Si 3.84 -1.77 0.25"]}, "in_the_perfect_crystal": {"nearest_atoms": "4 Si at 2.08 Å", "ang_off_its_site": 0.0, "host_atoms_that_moved_over_0.3_bonds": 0, "Lowdin_charge_e": -0.76, "moment_added_to_the_cell_muB": 0.0, "charge_correction_eV": 0.06, "atoms": ["B 0.00 0.00 0.00", "Si -1.96 -0.69 0.00", "Si 0.00 2.08 0.00", "Si 0.98 -0.69 1.70", "Si 0.98 -0.69 -1.70", "Si -2.19 -3.07 0.00", "Si -1.08 3.08 1.87", "Si -1.08 3.08 -1.87", "Si -3.27 -0.01 1.87", "Si -3.27 -0.01 -1.87", "Si 2.16 3.08 0.00", "Si 1.09 -3.07 1.90", "Si 3.26 -0.01 1.90", "Si 1.09 -3.07 -1.90", "Si 3.26 -0.01 -1.90", "Si 0.01 -0.01 3.78", "Si 0.01 -0.01 -3.78"]}}, "run_times": ["r²SCAN relaxation of the host alone in the dipole's cell, with a search for lower electronic states, in our DFT code (616 atoms): 462 s on 32 vCPUs (AMD EPYC).", "a search of a defect's sites and shapes, with the learned potential PET-MAD, 2 runs (576 to 616 atoms): 214 to 253 s each on 16 vCPUs (AMD EPYC).", "r²SCAN relaxation of the defect in the dipole's cell, with a search for lower electronic states, in our DFT code, 10 runs (616 atoms): 29 to 65 s each on one H100.", "relaxations with a learned potential, and not DFT, 6 runs (576 to 616 atoms): 4 to 10 s each on one shared H100.", "HSE06 single point of the defect in the dipole's cell, with a search for lower electronic states, in our DFT code (616 atoms): 51 s on one H100.", "HSE06 single point of the host alone in the dipole's cell, with a search for lower electronic states, in our DFT code (616 atoms): 51 s on one H200.", "r²SCAN relaxation of carriers that the clean core traps, in the dipole's cell, with a search for lower electronic states, in our DFT code, 2 runs (616 atoms): 401 to 707 s each on 32 vCPUs (AMD EPYC).", "dielectric-dependent r²SCAN hybrid single point of the defect in the dipole's cell, with a search for lower electronic states, in our DFT code (616 atoms): 69 s on one H100.", "dielectric-dependent r²SCAN hybrid single point of the host alone in the dipole's cell, with a search for lower electronic states, in our DFT code (616 atoms): 67 s on one H200.", "r²SCAN relaxation of the host alone in the perfect supercell, with a search for lower electronic states, in our DFT code (576 atoms): 321 s on 32 vCPUs (AMD EPYC).", "r²SCAN relaxation of the defect in the perfect supercell, with a search for lower electronic states, in our DFT code, 3 runs (576 atoms): 310 to 708 s each on 32 vCPUs (AMD EPYC).", "HSE06 single point of the defect in the perfect supercell, with a search for lower electronic states, in our DFT code (576 atoms): 45 s on one H200.", "HSE06 single point of the host alone in the perfect supercell, with a search for lower electronic states, in our DFT code (576 atoms): 47 s on one H100.", "dielectric-dependent r²SCAN hybrid single point of the defect in the perfect supercell, with a search for lower electronic states, in our DFT code (576 atoms): 60 s on one H200.", "dielectric-dependent r²SCAN hybrid single point of the host alone in the perfect supercell, with a search for lower electronic states, in our DFT code (576 atoms): 56 s on one H200."]}